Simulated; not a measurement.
{"formula": "Sr2AgAu3Bi4", "space_group": "P-4m2", "property": "plasma frequency and Fermi velocity", "method": {"name": "r²SCAN+rVV10", "program": "The DFT code and BoltzTraP2 26.3.1", "known_error": "In our tests on 28 metals, its plasma frequencies missed the measured ones by 13% in the median and were mostly too high, most of all in the magnets Fe and FeSn, at 1.7 and 2.6 times the measured."}, "notes": ["BoltzTraP2 interpolated the bands from 192 irreducible k-points. The sums over the Fermi surface are at 300 K, without spin–orbit coupling. The plasma frequency is Drude's, unscreened. All electrons are taken to have one mean free path λ, which isn't calculated. Correlations that make electrons heavier are left out."], "values": {"plasma_frequency_eV": 3.89, "rms_fermi_velocity_1e5_m_per_s": 7.71, "resistivity_times_mean_free_path_1e-16_ohm_m2": 26.7, "lowest_plasma_frequency_eV": 2.48, "highest_plasma_frequency_eV": 4.43, "resistivity_times_mean_free_path_along_best_axis_1e-16_ohm_m2": 21.2, "resistivity_times_mean_free_path_along_worst_axis_1e-16_ohm_m2": 55.3}, "structure": {"cell": {"a": 4.762, "c": 12.18}, "sites": [["Sr", "2g", 0, 0.5, 0.239], ["Ag", "1a", 0, 0, 0], ["Au", "1b", 0.5, 0.5, 0], ["Au", "2g", 0, 0.5, 0.6434], ["Bi", "1c", 0.5, 0.5, 0.5], ["Bi", "1d", 0, 0, 0.5], ["Bi", "2g", 0, 0.5, 0.8667]], "relaxed_in": "r²SCAN+rVV10", "starting_structure": "a calculated one from the Alexandria database"}, "ground_state": {"method": "r²SCAN+rVV10", "program": "dft", "energy_above_hull_meV_per_atom": 76, "magnetic_order": "none"}, "notes_on_the_results": {"notes": ["The plasma frequency is 4.43 eV in the ab plane and 2.48 along c, with a root mean square of 3.89. On their own k-mesh, these sums have 0.27 states per eV and atom at the Fermi level.", "The resistivity times λ is 21.2 × 10⁻¹⁶ Ω m² in the ab plane and 55.3 along c, with a harmonic mean of 26.7."]}, "run_times": {"this_property": ["r²SCAN+rVV10 single point with band energies, 5 runs (10 atoms, 192 k-points): from 12 s (bands at 40 k-points) to 48 s (bands at 320 k-points) on 16 vCPUs (AMD EPYC), summing to 2.5 min.", "BoltzTraP2, band interpolation and Boltzmann transport, 3 runs (10 atoms, 5 bands): from 3 s (40 irreducible k-points) to 5 s (90 irreducible k-points) on 4 vCPUs (AMD EPYC), summing to 12 s.", "Together these used 41 vCPU-minutes."]}}